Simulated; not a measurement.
{"formula": "CeRuSnH2", "space_group": "P6_3/mmc", "property": "magnetic ground state among collinear orders", "method": {"name": "r²SCAN", "program": "dft", "known_error": "On compounds of Ce, Yb and the actinides in our tests, it told rightly whether a magnet has a net moment or is an antiferromagnet in 29 of 41, and gave moments to 30 of 43 that have no magnetic order. Its competing phases and elements may have used any of our builds. Put on one zero, their energies agreed within 0.13 meV per atom in nine of ten, but about one magnetic run in fifty ended in another state."}, "notes": ["The moments are spins alone, and a site's is that within a sphere whose radius is about 0.4 of its atom's shortest bond.", "The values with spin–orbit coupling rest on a further run, with no atom moved and the spins started along c. All the others leave it out. A small change in Ce's spin doesn't show that the coupling matters little.", "r²SCAN leaves the 4f electron of trivalent Ce at the Fermi level, which can make an insulator a metal. A partly filled 4f shell has several states in r²SCAN, and a calculation can end in one that is up to 0.1 eV per atom above the lowest.", "r²SCAN can give a metal moments that are too large, or that the real one lacks, and can choose the wrong order.", "The moment on Ce is the spin alone, without the orbital moment, which opposes the spin and is usually larger."], "caution": "Some of these results are doubtful; see the notes after them.", "values": {"magnetic_order": "antiferromagnetic", "kind_of_order_is_decided_in_this_method": false, "net_moment_μB_per_formula_unit": 0.0, "site_moments_μB": {"Ce": [0.91, -0.91]}, "with_spin_orbit": {"sizes_of_spin_moments_μB": {"Ce": 0.9}}, "without_it_on_the_same_k_points": {"sizes_of_spin_moments_μB": {"Ce": 0.91}}, "list_of_orders": [{"order": "the ground state's order (spins opposed in none of the Ce–Ce pairs at 4.34 Å and 2/3 at 4.52 Å)", "energy_meV_per_magnetic_atom": -117}, {"order": "spins opposed in all of the Ce–Ce pairs at 4.34 Å and 2/3 at 4.52 Å", "energy_meV_per_magnetic_atom": -112}, {"order": "parallel spins", "energy_meV_per_magnetic_atom": 0}, {"order": "spins opposed in half of the Ce–Ce pairs at 4.34 Å and 2/3 at 4.52 Å", "energy_meV_per_magnetic_atom": 0.4}]}, "structure": {"cell": {"a": 4.525, "c": 8.637}, "sites": [["Ce", "2a", 0, 0, 0], ["Ru", "2c", "1/3", "2/3", 0.25], ["Sn", "2d", "1/3", "2/3", 0.75], ["H", "4f", "1/3", "2/3", 0.0513]], "relaxed_in": "r²SCAN", "starting_structure": "a calculated one, made by putting other elements into a structure from the Materials Project or the Crystallography Open Database and relaxing it with the learned potential PET-OMat"}, "ground_state": {"method": "r²SCAN", "program": "dft", "energy_above_hull_meV_per_atom": 15}, "notes_on_the_results": {"notes": ["By their coarse meshes of k-points, the list's energies can be several meV off.", "The magnetic order is undecided, since the lowest states are too close to rank with confidence. One of them has a net moment of 1.0 μB per formula unit, and the values are for another. Spins are parallel out to 4.32 Å, and opposed in 2/3 of the Ce–Ce pairs at 4.53 Å and in 2/3 at 6.26 Å. The spins form alternating (100) layers, 3.9 Å apart.", "This is the lowest state found from seven collinear starts. The list's distances and energies, per Ce, are from rougher runs with fewer k-points, on the structure relaxed from parallel spins. With the two compared states relaxed and with the full k-points, this state lies 2.9 meV per Ce below parallel spins. The list leaves out further states, from +2.5 up.", "In its magnetic order, a distortion strains the crystal by up to 0.5% and shifts atoms by up to 0.02 Å, which is averaged out in the structure that is given. Before that averaging, Ce has 6 H (2 at 2.63 and 4 at 2.66 Å).", "The list's differences are far larger than the final runs', so its states probably have other fillings of the orbitals, and those differences aren't couplings of the spins."]}}